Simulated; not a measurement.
{"material": "AlN with Zn on 8.33% of the cation sites and Si on 8.33% of the cation sites, stress-free", "wanted": "its permittivity, stiffness and piezoelectric constants", "series": ["AlN with 4 X on cation sites and 4 Si on cation sites, in a cell of 48 formula units, stress-free: the element X changes", "AlN with 4 Zn on cation sites and 4 X on cation sites, in a cell of 48 formula units, stress-free: the element X changes", "AlN with n Zn on cation sites and n Si on cation sites, in a cell of 48 formula units, stress-free: the number n changes", "Wurtzites with 4 Zn on cation sites and 4 Si on cation sites, in a cell of 48 formula units, stress-free: the host changes"], "method": "Plane-wave PAW DFT in our DFT code, at 0 K, in a neutral periodic cell of 48 formula units, Al40Zn4Si4N48, with a smooth cutoff centred at 570 eV (510 in HSE06). Structures were searched with the learned potential PET-MAD, and relaxed on the forces of r²SCAN+rVV10. The cations are in one fixed quasi-random arrangement. The cell's a and c are relaxed, and it keeps its hexagonal shape. Values in r²SCAN, PBEsol, LDA and HSE06 are each relaxed again in that functional, on its own lattice. Gaps are between the last filled and the first empty level on four k-points that include Γ, after a search for lower electronic states. Optical permittivities and Born charges are by perturbation theory, on k-points that our DFT code refines. The ions' harmonic response, the stiffness and the Berry phases are by finite differences on the k-point (¼, ¼, ¼), and in HSE06 on those four points.", "definitions": "Permittivities are relative and at fixed strain, stiffnesses are at fixed field, and piezoelectric constants are the proper ones. All are those of one domain, with no part from moving walls, hopping defects or a change of phase. Axis 3 is c, from a cation to the anion that it bonds along c, and the tensors are averaged about it. d33f = e33/C33 and e31f = e31 − e33·C13/C33 are a clamped film's, kt² = e33²/(e33² + ε₀·ε33·C33), and the sound speed is the longitudinal one at open circuit. The effective polar frequency is that at which one vibration with all the Born charges' strength would give the ions' part of the permittivity. The shifts are means along axis 3, for a field or a strain along it, and linearity is tested only there. Coordinations are Hoppe's effective ones.", "known_errors": ["Mean errors of r²SCAN+rVV10 against measurements at room temperature, with marks that were set beforehand: undoped wurtzites' stiffness, 5% on 15 values (mark 10%); undoped wurtzites' piezoelectric constants, 17% on 6 values (mark 20%); undoped wurtzites' static permittivity, 8% on 5 values (mark 15%); AlScN's stiffness, 5% on 14 values (mark 10%) and 8% on 6 changes with doping (mark 50%); AlScN's piezoelectric constants e, 10% on 11 values (mark 20%) and 22% on 2 changes with doping (mark 50%); AlScN's piezoelectric constants d, 13% on 7 values (mark 30%); d33 in wurtzite alloys other than AlScN, 57% on 4 values (mark 30%), which misses; their gain in d33, 37% on 6 changes with doping (mark 50%); AlN alloys' coupling, 36% on 7 values (mark 30%) and 65% on 2 changes with doping (mark 50%), which misses; AlN alloys' sound speed, 6% on 5 values (mark 7%) and 20% on 3 changes with doping (mark 50%); AlN alloys' static permittivity, 19% on 8 values (mark 20%); wurtzites' optical permittivity, 12% on 11 values (mark 10%) and 37% on 5 changes with doping (mark 50%), which misses.", "For AlN and its alloys alone, the sizes were off by these amounts: static permittivity −35 to +15% (9 values); constants e −13 to +24% (14 values); constants d −22 to +28% (9 values); coupling −4 to +94% (7 values); stiffness −16 to +14% (19 values); optical permittivity −6 to −3% (3 values).", "Most alloys' measured values are films' or resonators', and laboratories differ by up to about half, so that error may not all be the method's. Strained films, GaN's piezoelectric constants and hosts other than AlN, GaN and ZnO weren't checked against measurements.", "Against denser k-meshes, in three alloys, the semilocal permittivities, stiffnesses and e33 moved by 0.2% at most, and the shears' e by under 2%.", "In 8 polar cells VASP, along our DFT code's patterns of shifts, differed on average by 12.6% in the ions' part of ε33, 1.2% in e33 and 0.3% in C33.", "In 12 nitride alloys, the standard deviation between two or three quasi-random arrangements was 0 to 8% in e33, 1 to 12% in d33f and 0 to 5% in ε33."], "phases": {"wurtzite": {"static_permittivity_33": {"r²SCAN+rVV10": 9.54, "r²SCAN": 9.57, "PBEsol": 10.23, "LDA": 9.94, "HSE06": 9.52}, "static_permittivity_11": {"r²SCAN+rVV10": 8.13, "r²SCAN": 8.16, "PBEsol": 8.66, "LDA": 8.45, "HSE06": 8.08}, "optical_permittivity_33": {"r²SCAN+rVV10": 4.54, "r²SCAN": 4.52, "PBEsol": 4.96, "LDA": 4.85, "HSE06": 4.44}, "optical_permittivity_11": {"r²SCAN+rVV10": 4.33, "r²SCAN": 4.31, "PBEsol": 4.7, "LDA": 4.6, "HSE06": 4.24}, "e33_C_per_m2": {"r²SCAN+rVV10": 1.4, "r²SCAN": 1.34, "PBEsol": 1.48, "LDA": 1.54, "HSE06": 1.41}, "e31_C_per_m2": {"r²SCAN+rVV10": -0.57, "r²SCAN": -0.55, "PBEsol": -0.61, "LDA": -0.64, "HSE06": -0.58}, "e15_C_per_m2": {"r²SCAN+rVV10": -0.31, "r²SCAN": -0.3, "PBEsol": -0.34, "LDA": -0.36, "HSE06": -0.32}, "d33_pm_per_V": {"r²SCAN+rVV10": 4.8, "r²SCAN": 4.6, "PBEsol": 5.7, "LDA": 5.6, "HSE06": 5.0}, "d31_pm_per_V": {"r²SCAN+rVV10": -2.0, "r²SCAN": -2.0, "PBEsol": -2.4, "LDA": -2.4, "HSE06": -2.1}, "d15_pm_per_V": {"r²SCAN+rVV10": -2.7, "r²SCAN": -2.5, "PBEsol": -3.2, "LDA": -3.3, "HSE06": -2.7}, "d33f_pm_per_V": {"r²SCAN+rVV10": 3.67, "r²SCAN": 3.54, "PBEsol": 4.2, "LDA": 4.16, "HSE06": 3.76}, "e31f_C_per_m2": {"r²SCAN+rVV10": -0.97, "r²SCAN": -0.92, "PBEsol": -1.06, "LDA": -1.11, "HSE06": -0.98}, "thickness_coupling_kt2_percent": {"r²SCAN+rVV10": 5.7, "r²SCAN": 5.3, "PBEsol": 6.4, "LDA": 6.8, "HSE06": 5.9}, "C33_GPa": {"r²SCAN+rVV10": 381, "r²SCAN": 379, "PBEsol": 352, "LDA": 370, "HSE06": 376}, "C11_GPa": {"r²SCAN+rVV10": 396, "r²SCAN": 395, "PBEsol": 368, "LDA": 386, "HSE06": 395}, "C12_GPa": {"r²SCAN+rVV10": 139, "r²SCAN": 136, "PBEsol": 135, "LDA": 143, "HSE06": 139}, "C13_GPa": {"r²SCAN+rVV10": 108, "r²SCAN": 105, "PBEsol": 107, "LDA": 113, "HSE06": 109}, "C44_GPa": {"r²SCAN+rVV10": 116, "r²SCAN": 117, "PBEsol": 105, "LDA": 110, "HSE06": 117}, "sound_speed_along_c_km_per_s": {"r²SCAN+rVV10": 10.68, "r²SCAN": 10.66, "PBEsol": 10.34, "LDA": 10.49, "HSE06": 10.63}, "gap_eV": {"r²SCAN+rVV10": 3.85, "r²SCAN": 3.86, "PBEsol": 3.2, "LDA": 3.44, "HSE06": 4.69}, "lattice_constants_A": {"r²SCAN+rVV10": [3.101, 4.988], "r²SCAN": [3.105, 4.995], "PBEsol": [3.109, 4.997], "LDA": [3.084, 4.959], "HSE06": [3.103, 4.984]}, "what_explains_them_in_r²SCAN+rVV10": {"c_over_a": 1.609, "mean_u": 0.3806, "least_and_most_buckling_of_a_column_A": [0.51, 0.67], "volume_per_cation_site_A3": 20.77, "density_g_per_cm3": 3.541, "by_element": {"Al": {"coordination": 3.9, "bond_A": 1.884, "bader_charge_e": 2.5, "born_charge_11_33_e": [2.56, 2.7], "shift_against_N_pm_per_MV_per_cm": 0.22, "shift_against_N_pm_per_percent_of_strain": 0.91}, "Zn": {"coordination": 4.0, "bond_A": 2.011, "bader_charge_e": 1.1, "born_charge_11_33_e": [1.74, 1.89], "shift_against_N_pm_per_MV_per_cm": 0.21, "shift_against_N_pm_per_percent_of_strain": 0.86}, "Si": {"coordination": 3.9, "bond_A": 1.779, "bader_charge_e": 3.14, "born_charge_11_33_e": [3.08, 3.33], "shift_against_N_pm_per_MV_per_cm": 0.17, "shift_against_N_pm_per_percent_of_strain": 0.8}, "N": {"coordination": 3.9, "bond_A": 1.878, "bader_charge_e": -2.44, "born_charge_11_33_e": [-2.53, -2.69]}}, "largest_shear_stress_that_the_held_shape_leaves_GPa": 0.2, "effective_polar_frequency_11_33_per_cm": [658, 608], "ions'_part_of_the_permittivity_33": {"linear": 5.0, "between fields of ±1 MV/cm": 4.99}, "with_the_ions_clamped": {"e33_C_per_m2": -0.48, "C33_GPa": 483}, "ions'_part_of_e33_C_per_m2": {"linear": 1.88, "between strains of ±0.5%": 1.88}}}}, "changes": {"from": "AlN, stress-free", "the wurtzite phase's static permittivity along c": {"r²SCAN+rVV10": 0.39, "r²SCAN": 0.4, "PBEsol": 0.44, "LDA": 0.41, "HSE06": 0.37, "methods_agree_on_the_sign": "yes"}, "the wurtzite phase's e33, in C/m²": {"r²SCAN+rVV10": -0.11, "r²SCAN": -0.12, "PBEsol": -0.11, "LDA": -0.1, "HSE06": -0.12, "methods_agree_on_the_sign": "yes"}, "the wurtzite phase's d33 with its plane clamped, in pm/V": {"r²SCAN+rVV10": -0.25, "r²SCAN": -0.27, "PBEsol": -0.28, "LDA": -0.27, "HSE06": -0.26, "methods_agree_on_the_sign": "yes"}, "the wurtzite phase's thickness coupling kt², in %": {"r²SCAN+rVV10": -1.1, "r²SCAN": -1.1, "PBEsol": -1.2, "LDA": -1.1, "HSE06": -1.2, "methods_agree_on_the_sign": "yes"}, "the wurtzite phase's C33, in GPa": {"r²SCAN+rVV10": -3, "r²SCAN": -5, "PBEsol": -2, "LDA": -1, "HSE06": -5, "methods_agree_on_the_sign": "too close to tell"}}, "r²SCAN+rVV10_structure_of_the_wurtzite_phase": {"cell_A": [[9.302, 0.0, 0.0], [0.0, 10.741, 0.0], [0.0, 0.0, 9.976]], "fractional_positions": {"Al": "0.9987 0.9991 0.9986; 0.1676 0.2494 0.9976; 0.0012 0.1669 0.2496; 0.1655 0.4143 0.2503; 0.0020 0.9995 0.5011; 0.1692 0.2482 0.5021; 0.9995 0.1671 0.7501; 0.1683 0.4165 0.7469; 0.0002 0.4990 0.9962; 0.1693 0.7497 0.9973; 0.9986 0.6652 0.2521; 0.1683 0.9183 0.2510; 0.0010 0.5017 0.5027; 0.1624 0.7519 0.5024; 0.0002 0.6676 0.7506; 0.1658 0.9169 0.7519; 0.3349 0.9984 0.9960; 0.5009 0.2508 0.9990; 0.3338 0.1658 0.2495; 0.4981 0.4161 0.2475; 0.4965 0.2485 0.5027; 0.3348 0.1648 0.7511; 0.3328 0.5015 0.9988; 0.4991 0.7471 0.9949; 0.5014 0.9201 0.2519; 0.5018 0.7519 0.5004; 0.5004 0.9158 0.7515; 0.8319 0.2520 0.9964; 0.6639 0.1675 0.2518; 0.6644 0.9999 0.5005; 0.8331 0.2475 0.5006; 0.6652 0.1670 0.7500; 0.8329 0.4171 0.7490; 0.6675 0.5003 0.9954; 0.8321 0.7507 0.9961; 0.8309 0.9199 0.2538; 0.6652 0.5004 0.5005; 0.8351 0.7524 0.5021; 0.6675 0.6671 0.7482; 0.8339 0.9174 0.7499", "Zn": "0.3327 0.0001 0.5049; 0.5003 0.4168 0.7516; 0.3343 0.6684 0.7495; 0.6674 0.0008 0.9993", "Si": "0.3332 0.6624 0.2509; 0.3319 0.4977 0.4995; 0.8354 0.4169 0.2521; 0.6689 0.6655 0.2537", "N": "0.9984 0.9994 0.1901; 0.1661 0.2516 0.1885; 0.0006 0.1688 0.4386; 0.1727 0.4221 0.4397; 0.0000 0.0026 0.6903; 0.1660 0.2498 0.6912; 0.9990 0.1679 0.9421; 0.1677 0.4175 0.9400; 0.9909 0.4951 0.1936; 0.1768 0.7420 0.1954; 0.9980 0.6644 0.4385; 0.1572 0.9105 0.4346; 0.0001 0.4994 0.6902; 0.1559 0.7548 0.6870; 0.0006 0.6653 0.9453; 0.1650 0.9156 0.9447; 0.3343 0.9983 0.1886; 0.5003 0.2523 0.1912; 0.3323 0.1771 0.4342; 0.4914 0.4239 0.4390; 0.3323 0.9986 0.7051; 0.4991 0.2415 0.6870; 0.3338 0.1677 0.9430; 0.4993 0.4198 0.9578; 0.3303 0.5075 0.1952; 0.5016 0.7346 0.1979; 0.3331 0.6568 0.4315; 0.5076 0.9101 0.4355; 0.3242 0.4965 0.6692; 0.5112 0.7529 0.6834; 0.3327 0.6648 0.9518; 0.4930 0.9085 0.9406; 0.6675 0.0021 0.2020; 0.8321 0.2628 0.1932; 0.6660 0.1702 0.4404; 0.8340 0.4168 0.4291; 0.6681 0.0005 0.6904; 0.8343 0.2520 0.6884; 0.6673 0.1782 0.9373; 0.8342 0.4189 0.9400; 0.6776 0.5046 0.1983; 0.8225 0.7450 0.1938; 0.6686 0.6649 0.4286; 0.8341 0.9169 0.4423; 0.6777 0.5051 0.6834; 0.8340 0.7495 0.6897; 0.6673 0.6653 0.9407; 0.8433 0.9107 0.9369"}}, "run_times": ["one phase's search with PET-MAD, and its r²SCAN+rVV10 relaxations in our DFT code (96 atoms): 165 s on 4 vCPUs (AMD EPYC).", "one phase's search with PET-MAD, and its r²SCAN+rVV10 relaxations in our DFT code (96 atoms): 112 s on 8 vCPUs (AMD EPYC).", "r²SCAN+rVV10 relaxations and responses to fields and strains, for 1 phase, in our DFT code (96 atoms): 793 s on 8 vCPUs (AMD EPYC).", "the phases relaxed again in r²SCAN, in our DFT code, with steps from PET-MAD (96 atoms): 70 s on 4 vCPUs (AMD EPYC).", "r²SCAN relaxations and responses to fields and strains, for 1 phase, in our DFT code (96 atoms): 456 s on 8 vCPUs (AMD EPYC).", "the phases relaxed again in PBEsol, in our DFT code, with steps from PET-MAD (96 atoms): 35 s on 4 vCPUs (AMD EPYC).", "PBEsol relaxations and responses to fields and strains, for 1 phase, in our DFT code (96 atoms): 322 s on 8 vCPUs (AMD EPYC).", "the phases relaxed again in LDA, in our DFT code, with steps from PET-MAD (96 atoms): 28 s on 4 vCPUs (AMD EPYC).", "LDA relaxations and responses to fields and strains, for 1 phase, in our DFT code (96 atoms): 346 s on 8 vCPUs (AMD EPYC).", "HSE06 relaxations and responses to fields and strains, for 1 phase, in our DFT code (96 atoms): 116 s on one H200."]}